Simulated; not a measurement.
{"formula": "KMgH9C2O10", "space_group": "P-1", "property": "electric field gradients and quadrupole couplings", "method": {"name": "r²SCAN", "program": "dft", "known_error": "In our tests on 74 crystals, 83 quadrupole couplings of various elements lay typically 10% from the measured ones, and within 25% four times in five, though small ones can be far off."}, "notes": ["The gradients are for atoms at rest. Vzz is the tensor's principal value of largest size. A coupling is the size of eQVzz/h, for the isotope's tabulated quadrupole moment Q (Stone, IAEA, INDC(NDS)-0833, 2021). A site's number counts its element's sites in the structure's order.", "Our tests had no ²H. Where water or a CH₃, NH₃ or NH₄ group turns, a measured coupling is an average, and can be far smaller.", "The remaining notes are on the crystal's structure and ground state.", "The gap in r²SCAN is typically 20 to 30% too narrow, by our tests."], "caution": "Some of these results are doubtful; see the notes after them.", "values": {"sites": {"K": {"Vzz_1e21_V_per_m2": 1.83, "asymmetry": 0.68, "isotope": "39K", "quadrupole_coupling_size_MHz": 2.67, "highest_NQR_line_MHz": 1.43}, "Mg": {"Vzz_1e21_V_per_m2": 0.33, "asymmetry": 0.29, "Vzz_axis": "at 79° to its shortest bond (to O)", "isotope": "25Mg", "quadrupole_coupling_size_MHz": 1.57, "highest_NQR_line_MHz": 0.464}, "H1": {"Vzz_1e21_V_per_m2": -0.31, "asymmetry": 0.81, "isotope": "2H", "quadrupole_coupling_size_MHz": 0.022, "highest_NQR_line_MHz": 0.021}, "H2": {"Vzz_1e21_V_per_m2": 3.68, "asymmetry": 0.12, "isotope": "2H", "quadrupole_coupling_size_MHz": 0.254, "highest_NQR_line_MHz": 0.198}, "H3": {"Vzz_1e21_V_per_m2": 2.92, "asymmetry": 0.14, "isotope": "2H", "quadrupole_coupling_size_MHz": 0.201, "highest_NQR_line_MHz": 0.158}, "H4": {"Vzz_1e21_V_per_m2": 3.15, "asymmetry": 0.14, "isotope": "2H", "quadrupole_coupling_size_MHz": 0.218, "highest_NQR_line_MHz": 0.171}, "H5": {"Vzz_1e21_V_per_m2": 3.01, "asymmetry": 0.15, "isotope": "2H", "quadrupole_coupling_size_MHz": 0.208, "highest_NQR_line_MHz": 0.164}, "C": {"Vzz_1e21_V_per_m2": 2.92, "asymmetry": 0.37}, "O1": {"Vzz_1e21_V_per_m2": -13.1, "asymmetry": 0.84, "isotope": "17O", "quadrupole_coupling_size_MHz": 8.11, "highest_NQR_line_MHz": 2.2}, "O2": {"Vzz_1e21_V_per_m2": 12.0, "asymmetry": 0.17, "isotope": "17O", "quadrupole_coupling_size_MHz": 7.43, "highest_NQR_line_MHz": 2.22}, "O3": {"Vzz_1e21_V_per_m2": 12.1, "asymmetry": 0.96, "isotope": "17O", "quadrupole_coupling_size_MHz": 7.51, "highest_NQR_line_MHz": 2.0}, "O4": {"Vzz_1e21_V_per_m2": 11.4, "asymmetry": 0.99, "isotope": "17O", "quadrupole_coupling_size_MHz": 7.03, "highest_NQR_line_MHz": 1.86}, "O5": {"Vzz_1e21_V_per_m2": -12.9, "asymmetry": 0.82, "isotope": "17O", "quadrupole_coupling_size_MHz": 7.97, "highest_NQR_line_MHz": 2.17}}}, "structure": {"cell": {"a": 5.305, "b": 6.669, "c": 6.985, "alpha": 116.32, "beta": 90.55, "gamma": 107.5}, "sites": [["K", "1a", 0, 0, 0], ["Mg", "1h", 0.5, 0.5, 0.5], ["H", "1c", 0, 0.5, 0], ["H", "2i", 0.0034, 0.668, 0.4256], ["H", "2i", 0.195, 0.2061, 0.5991], ["H", "2i", 0.3639, 0.7472, 0.8734], ["H", "2i", 0.4245, 0.9176, 0.7609], ["C", "2i", 0.3722, 0.6938, 0.2024], ["O", "2i", 0.1374, 0.2714, 0.51], ["O", "2i", 0.1983, 0.6721, 0.0524], ["O", "2i", 0.2927, 0.5681, 0.2986], ["O", "2i", 0.3919, 0.1597, 0.7564], ["O", "2i", 0.4629, 0.7847, 0.7682]], "relaxed_in": "r²SCAN", "starting_structure": "a calculated one from the Materials Project"}, "ground_state": {"method": "r²SCAN", "program": "dft", "energy_above_hull_meV_per_atom": 1, "magnetic_order": "none"}, "notes_on_the_results": {"notes": ["Where the asymmetry is near 1, Vzz's sign and axis say little."]}, "run_times": {"this_property": ["r²SCAN single point with electric field gradients (23 atoms, 210 k-points): 8 s on 16 vCPUs (AMD EPYC)."]}}